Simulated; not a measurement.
{"formula": "Mn2Zn6Ge", "space_group": "C2/m", "property": "magnetic ground state among collinear orders", "method": {"name": "r²SCAN", "program": "dft", "known_error": "On metals of V to Ni other than oxides and halides in our tests, it told rightly whether a magnet has a net moment or is an antiferromagnet in 82 of 96, made strong magnets' net moments 14% too large on average, and gave moments to 13 of 22 that have no magnetic order. Its competing phases and elements may have used any of our builds. Put on one zero, their energies agreed within 0.13 meV per atom in nine of ten, but about one magnetic run in fifty ended in another state."}, "notes": ["The moments are spins alone, and a site's is that within a sphere whose radius is about 0.4 of its atom's shortest bond.", "A label such as Zn3 counts that element's sites, in the structure's order.", "Plain r²SCAN's moments in the antiferromagnetic metals that we tested were about right where the measured ones are large, but 1 to 2 μB too high where those are about 2 μB or less. Plain r²SCAN also gives moments, small or large, to many metals that have no magnetic order."], "caution": "Some of these results are doubtful; see the notes after them.", "structure": {"cell": {"a": 11.823, "b": 3.803, "c": 6.033, "beta": 108.49}, "sites": [["Mn", "4i", 0.4494, 0, 0.6878], ["Zn", "4i", 0.1106, 0, 0.6511], ["Zn", "4i", 0.2291, 0, 0.3415], ["Zn", "4i", 0.3268, 0, 0.0019], ["Ge", "2a", 0, 0, 0]], "relaxed_in": "r²SCAN", "starting_structure": "a calculated one from the Alexandria database"}, "values": {"magnetic_order": "antiferromagnetic", "kind_of_order_is_decided_in_this_method": true, "net_moment_μB_per_formula_unit": 0.0, "site_moments_μB": {"Mn": [3.62, -3.62], "Zn3": [0.03, -0.03], "Ge": [0.07, -0.07]}, "list_of_orders": [{"order": "the ground state's order (spins opposed in all of the Mn–Mn pairs at 2.87 Å, none at 3.60 Å, none at 3.82 Å and all at 4.91 Å)", "energy_meV_per_magnetic_atom": -93}, {"order": "spins opposed in none of the Mn–Mn pairs at 2.87 Å, all at 3.60 Å, all at 3.82 Å and half at 4.91 Å", "energy_meV_per_magnetic_atom": -76}, {"order": "spins opposed in none of the Mn–Mn pairs at 2.87 Å, none at 3.60 Å, none at 3.82 Å and all at 4.91 Å", "energy_meV_per_magnetic_atom": -69}, {"order": "spins opposed in all of the Mn–Mn pairs at 2.87 Å, all at 3.60 Å, all at 3.82 Å and half at 4.91 Å", "energy_meV_per_magnetic_atom": -42}, {"order": "parallel spins", "energy_meV_per_magnetic_atom": 0}]}, "ground_state": {"method": "r²SCAN", "program": "dft", "energy_above_hull_meV_per_atom": 55}, "notes_on_the_results": {"notes": ["By their coarse meshes of k-points, the list's energies can be several meV off.", "Spins are opposed in all of the Mn–Mn pairs at 2.88 Å and in none at 3.57 Å. The spins form (001) layers 2.1 to 3.6 Å apart, two up and two down.", "This is the lowest state found from 12 collinear starts. The list's distances and energies, per Mn, are from rougher runs with fewer k-points, on the structure relaxed from parallel spins. With the two compared states relaxed and with the full k-points, this state lies 101 meV per Mn below parallel spins. The list leaves out further states, from −23 up."]}}